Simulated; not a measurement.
{"formula": "Zn4SeS3", "space_group": "R3m", "property": "shifts of the vibrations at Γ with pressure", "method": {"name": "harmonic modes at Γ, from force constants by perturbation theory in r²SCAN, in cells with 2% less and more volume, with the shape and atoms relaxed", "program": "The DFT code, with our own scripts for the modes and their slopes", "known_error": "In our tests on 14 insulators without moments, half of 62 measured slopes, all under 10 cm⁻¹ per GPa, were met within 0.4, and nine in ten within 1.1."}, "notes": ["A Grüneisen parameter is −d ln ν/d ln V, and a slope is that times the frequency over the bulk modulus, both at zero pressure and 0 K.", "Under 50 cm⁻¹ neither a Grüneisen parameter nor a slope counts as a value, since a small error in the forces can change them much.", "In our tests, two codes' Grüneisen parameters differed by up to 0.15 for lines above 170 cm⁻¹, and mostly by up to 0.4 for those from 90 to 150, and none under 90 was compared. For a line near 90 cm⁻¹ that pressure softens fast, they were −5.9 and −4.4.", "Polar modes are taken at their transverse frequencies.", "The remaining notes are on the crystal's structure and ground state.", "The gap in r²SCAN is typically 20 to 30% too narrow, by our tests."], "structure": {"cell": {"a": 3.859, "c": 37.837}, "sites": [["Zn", "3a", 0, 0, 0], ["Zn", "3a", 0, 0, 0.2445], ["Zn", "3a", 0, 0, 0.4963], ["Zn", "3a", 0, 0, 0.748], ["Se", "3a", 0, 0, 0.3092], ["S", "3a", 0, 0, 0.0615], ["S", "3a", 0, 0, 0.558], ["S", "3a", 0, 0, 0.8097]], "relaxed_in": "r²SCAN", "starting_structure": "a calculated one from the Alexandria database"}, "values": {"highest_mode_slope_cm-1_per_GPa": 5.5, "highest_mode_gruneisen_parameter": 1.22, "least_gruneisen_parameter_of_modes_from_50_cm-1": -1.0, "modes": [{"frequency_cm-1": 50, "symmetry": "E", "allowed_in": "Raman and infrared", "gruneisen_parameter": null, "slope_cm-1_per_GPa": null, "kinetic_energy_and_motion": "Zn 59%, Se 30%"}, {"frequency_cm-1": 56, "symmetry": "E", "allowed_in": "Raman and infrared", "gruneisen_parameter": -0.6, "slope_cm-1_per_GPa": -0.4, "kinetic_energy_and_motion": "Zn 72%, S 27%"}, {"frequency_cm-1": 69, "symmetry": "E", "allowed_in": "Raman and infrared", "gruneisen_parameter": -1.0, "slope_cm-1_per_GPa": -0.9, "kinetic_energy_and_motion": "Zn 74%, S 23%"}, {"frequency_cm-1": 129, "symmetry": "A1", "allowed_in": "Raman and infrared", "gruneisen_parameter": 1.0, "slope_cm-1_per_GPa": 1.8, "kinetic_energy_and_motion": "Zn 63%, Se 26%"}, {"frequency_cm-1": 139, "symmetry": "A1", "allowed_in": "Raman and infrared", "gruneisen_parameter": 1.1, "slope_cm-1_per_GPa": 2.1, "kinetic_energy_and_motion": "Zn 79%, S 21%"}, {"frequency_cm-1": 193, "symmetry": "A1", "allowed_in": "Raman and infrared", "gruneisen_parameter": 0.83, "slope_cm-1_per_GPa": 2.1, "kinetic_energy_and_motion": "Zn 96%"}, {"frequency_cm-1": 223, "symmetry": "E", "allowed_in": "Raman and infrared", "gruneisen_parameter": 1.54, "slope_cm-1_per_GPa": 4.6, "kinetic_energy_and_motion": "Zn 52%, Se 48%; stretches Zn–Se"}, {"frequency_cm-1": 227, "symmetry": "A1", "allowed_in": "Raman and infrared", "gruneisen_parameter": 1.57, "slope_cm-1_per_GPa": 4.8, "kinetic_energy_and_motion": "Se 49%, Zn 46%; stretches Zn–Se"}, {"frequency_cm-1": 265, "symmetry": "E", "allowed_in": "Raman and infrared", "gruneisen_parameter": 1.91, "slope_cm-1_per_GPa": 6.8, "kinetic_energy_and_motion": "S 69%, Zn 31%; stretches Zn–S"}, {"frequency_cm-1": 271, "symmetry": "E", "allowed_in": "Raman and infrared", "gruneisen_parameter": 1.92, "slope_cm-1_per_GPa": 7.0, "kinetic_energy_and_motion": "S 73%, Zn 27%; stretches Zn–S"}, {"frequency_cm-1": 277, "symmetry": "E", "allowed_in": "Raman and infrared", "gruneisen_parameter": 1.92, "slope_cm-1_per_GPa": 7.1, "kinetic_energy_and_motion": "S 75%, Zn 25%; stretches Zn–S"}, {"frequency_cm-1": 290, "symmetry": "A1", "allowed_in": "Raman and infrared", "gruneisen_parameter": 1.47, "slope_cm-1_per_GPa": 5.7, "kinetic_energy_and_motion": "S 69%, Zn 25%; stretches Zn–S"}, {"frequency_cm-1": 334, "symmetry": "A1", "allowed_in": "Raman and infrared", "gruneisen_parameter": 1.22, "slope_cm-1_per_GPa": 5.5, "kinetic_energy_and_motion": "S 87%; stretches Zn–S"}, {"frequency_cm-1": 337, "symmetry": "A1", "allowed_in": "Raman and infrared", "gruneisen_parameter": 1.22, "slope_cm-1_per_GPa": 5.5, "kinetic_energy_and_motion": "S 81%, Zn 19%; stretches Zn–S"}], "bulk_modulus_GPa": 75, "percent_change_of_axes_for_1_percent_of_volume": {"a": 0.34, "c": 0.33}}, "ground_state": {"method": "r²SCAN", "program": "dft", "energy_above_hull_meV_per_atom": 10, "magnetic_order": "none"}, "notes_on_the_results": {"notes": ["A separate calculation of its harmonic spectrum, by frozen waves, found no imaginary mode at its own wavevectors."]}, "run_times": {"this_property": ["r²SCAN relaxation in a fixed cell, 3 runs (8 atoms, 256 k-points): from 13 s (1 step) to 26 s (4 steps) on 4 vCPUs (AMD EPYC), summing to 57 s.", "r²SCAN relaxation in a fixed cell, 2 runs (8 atoms, 256 k-points): 7 s (1 step) and 15 s (5 steps) on 16 vCPUs (AMD EPYC).", "r²SCAN DFPT Γ-point phonons with their ground state, 3 runs (8 atoms, 98 k-points): 16 to 17 s each on 16 vCPUs (AMD EPYC), summing to 50 s.", "Together these used 23 vCPU-minutes."]}}